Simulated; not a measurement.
{"formula": "CaYCu10", "space_group": "Pmmm", "property": "relaxed structure and formation energy", "method": {"name": "r²SCAN", "program": "dft", "known_error": "On alloys and other crystals with few anions or none in our tests, it missed measured formation enthalpies by 0.05 eV per atom and volumes by 1.5% on average. Its competing phases and elements may have used any of our builds. Put on one zero, their energies agreed within 0.13 meV per atom in nine of ten, but about one magnetic run in fifty ended in another state."}, "notes": ["A learned potential took the relaxation's first steps, and DFT finished it. No distortion of lower symmetry was looked for, except any that an order of spins or orbitals brings, so the crystal may be unstable against one.", "The hull is built from a list of measured and predicted phases of these elements, in the same method. Most of those were relaxed by a learned potential and then loosely by DFT, which in a few left the potential's cell as it was.", "In our tests the cohesive energies of 22 transition metals missed by 0.4 eV per atom on average, and a compound carries its elements' errors in proportion.", "The states at the Fermi level are averaged over about 0.1 eV.", "A label such as Cu1 counts that element's sites, in the structure's order.", "The formation energy is relative to fcc Ca, hcp Y (ferromagnetic in r²SCAN, unlike the real metal; the moments lower that metal by about 40 meV per Y atom) and fcc Cu.", "Our list of phases has no other structure of this formula, so none was compared."], "values": {"formation_energy_eV_per_atom": -0.152, "energy_above_hull_meV_per_atom": 2, "cohesive_energy_eV_per_atom": 3.91, "band_gap_eV": 0.0, "states_at_fermi_level_per_eV_per_atom": 0.47, "unenhanced_sommerfeld_coefficient_mJ_per_K2_per_mol_of_atoms": 1.11, "density_g_per_cm3": 7.23, "volume_Å3_per_atom": 14.63, "magnetic_order": "none", "dimensions_of_bonding": 3, "is_polar": false, "nearest_neighbours_Å": {"Cu–Cu": 2.47, "Y–Cu": 2.9, "Ca–Cu": 2.91}, "neighbours": {"Ca": "18 Cu (6 at 2.91, 4 at 3.22 and 8 at 3.24 Å)", "Y": "18 Cu (6 at 2.90, 8 at 3.19 and 4 at 3.22 Å)", "Cu1": "8 Cu (4 at 2.47 and 4 at 2.49 Å) and 4 Y at 3.22 Å [icosahedron]", "Cu2": "8 Cu (4 at 2.48 and 4 at 2.53 Å) and 4 Ca at 3.22 Å [icosahedron]", "Cu3": "9 Cu (6 at 2.47 to 2.48 and 3 at 2.88 to 2.90 Å), 2 Y at 2.90 Å and 1 Ca at 2.91 Å", "Cu4": "9 Cu (6 at 2.48, 2 at 2.90 and 1 at 2.91 Å), 1 Y at 2.90 Å and 2 Ca at 2.91 Å", "Cu5": "8 Cu at 2.48 to 2.55 Å, 2 Y at 3.19 Å and 2 Ca at 3.24 Å [icosahedron]"}, "lowest_mixture_of_other_formulas": [{"formula": "CaCu5", "space_group": "P6/mmm", "share_of_atoms": 0.5, "formation_energy_eV_per_atom": -0.115, "structure_is_from": "the Materials Project"}, {"formula": "YCu5", "space_group": "P6/mmm", "share_of_atoms": 0.5, "formation_energy_eV_per_atom": -0.194, "structure_is_from": "the Materials Project"}], "energy_above_that_mixture_meV_per_atom": 2}, "structure": {"cell": {"a": 4.011, "b": 5.029, "c": 8.702}, "sites": [["Ca", "1a", 0, 0, 0], ["Y", "1g", 0, 0.5, 0.5], ["Cu", "1d", 0.5, 0, 0.5], ["Cu", "1f", 0.5, 0.5, 0], ["Cu", "2q", 0, 0, 0.3343], ["Cu", "2r", 0, 0.5, 0.1673], ["Cu", "4v", 0.5, 0.2533, 0.2538]], "relaxed_in": "r²SCAN", "before_relaxation": {"source": "a calculated one from the Alexandria database", "space_group": "Pmmm", "cell": {"a": 4.045, "b": 5.117, "c": 8.785}, "sites": [["Ca", "1a", 0, 0, 0], ["Y", "1g", 0, 0.5, 0.5], ["Cu", "1d", 0.5, 0, 0.5], ["Cu", "1f", 0.5, 0.5, 0], ["Cu", "2q", 0, 0, 0.3345], ["Cu", "2r", 0, 0.5, 0.1675], ["Cu", "4v", 0.5, 0.2534, 0.2542]]}}, "notes_on_the_results": {"notes": ["The relaxed crystal is itself among the listed phases, one from Alexandria.", "No lower state came from starting with parallel spins."]}, "run_times": {"relaxation_and_ground_state": ["The learned potential PET-MAD, first guess at the structure, which DFT may not use (12 atoms): 13 s on 4 vCPUs (AMD EPYC).", "r²SCAN single point, 5 runs (12 atoms): from 13 s (180 k-points, light settings) to 29 s (504 k-points) on 4 vCPUs (AMD EPYC), summing to 1.8 min.", "r²SCAN relaxation, 2 runs (12 atoms, 4 steps): 11 s (210 k-points) and 16 s (504 k-points) on 16 vCPUs (AMD EPYC).", "r²SCAN single point with band energies (12 atoms, 252 k-points, bands at 236 k-points): 23 s on 16 vCPUs (AMD EPYC).", "Together these used 21 vCPU-minutes."]}}